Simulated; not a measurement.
{"formula": "ZrRuB4", "space_group": "Pbam", "property": "Bader charges", "method": {"name": "r²SCAN, with Bader's analysis of the density", "program": "our DFT code", "known_error": "In our tests on over 100 crystals, our DFT code's and VASP's mean charges of an element differed by 0.01 e in the median, and by about 0.3 e at most, in perchlorates, where our DFT code's match a calculation with all the electrons."}, "notes": ["Sites are numbered by element in the order of the structure's list, and are given only where an element's atoms differ by 0.05 e or more.", "A Bader charge is not an oxidation state: in a salt it's usually smaller, and in an alloy it also counts how the atoms share the space.", "Our own script averages the atoms' charges, and gives any maximum of the density on a bond between two like atoms of a non-metal or metalloid to those atoms.", "Electrons between the atoms, as in an electride, count as an atom's unless the density has a maximum there."], "structure": {"cell": {"a": 5.847, "b": 11.35, "c": 3.437}, "sites": [["Zr", "4g", 0.1303, 0.1492, 0], ["Ru", "4g", 0.1397, 0.4048, 0], ["B", "4h", 0.0269, 0.6941, 0.5], ["B", "4h", 0.1152, 0.5475, 0.5], ["B", "4h", 0.1322, 0.9695, 0.5], ["B", "4h", 0.2055, 0.8121, 0.5]], "relaxed_in": "r²SCAN", "starting_structure": "a calculated one from the Open Quantum Materials Database"}, "values": {"mean_charges_e": {"Zr": 1.9, "Ru": -0.04, "B": -0.47}, "charges_of_unlike_sites_e": {"B1": -0.47, "B2": -0.51, "B3": -0.43, "B4": -0.46}, "mean_basin_volumes_Å3": {"Zr": 11.8, "Ru": 13.4, "B": 8.0}}, "ground_state": {"method": "r²SCAN", "program": "our DFT code", "energy_above_hull_meV_per_atom": 33, "magnetic_order": "none"}, "run_times": {"this_property": ["Our DFT code, r²SCAN single point with Bader charges (24 atoms, 360 k-points): 15 s on 16 vCPUs (AMD EPYC)."]}}